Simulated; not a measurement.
{"formula": "Y3Cu3Al8", "space_group": "Immm", "property": "electric field gradients and quadrupole couplings", "method": {"name": "r²SCAN", "program": "dft", "known_error": "In our tests on 74 crystals, 83 quadrupole couplings of various elements lay typically 10% from the measured ones, and within 25% four times in five, though small ones can be far off."}, "notes": ["The gradients are for atoms at rest. Vzz is the tensor's principal value of largest size. A coupling is the size of eQVzz/h, for the isotope's tabulated quadrupole moment Q (Stone, IAEA, INDC(NDS)-0833, 2021). A site's number counts its element's sites in the structure's order."], "caution": "Some of these results are doubtful; see the notes after them.", "values": {"sites": {"Y1": {"Vzz_1e21_V_per_m2": -3.62, "asymmetry": 0.25}, "Y2": {"Vzz_1e21_V_per_m2": 2.93, "asymmetry": 0.64}, "Cu1": {"Vzz_1e21_V_per_m2": -2.13, "asymmetry": 0.99, "isotope": "63Cu", "quadrupole_coupling_size_MHz": 11.3, "highest_NQR_line_MHz": 6.52}, "Cu2": {"Vzz_1e21_V_per_m2": 1.05, "asymmetry": 0.22, "Vzz_axis": "along a", "isotope": "63Cu", "quadrupole_coupling_size_MHz": 5.57, "highest_NQR_line_MHz": 2.81}, "Al1": {"Vzz_1e21_V_per_m2": 1.51, "asymmetry": 0.39, "isotope": "27Al", "quadrupole_coupling_size_MHz": 5.37, "highest_NQR_line_MHz": 1.57}, "Al2": {"Vzz_1e21_V_per_m2": 1.3, "asymmetry": 0.77, "isotope": "27Al", "quadrupole_coupling_size_MHz": 4.6, "highest_NQR_line_MHz": 1.27}}}, "structure": {"cell": {"a": 4.257, "b": 9.772, "c": 12.153}, "sites": [["Y", "2a", 0, 0, 0], ["Y", "4i", 0, 0, 0.311], ["Cu", "2d", 0.5, 0, 0.5], ["Cu", "4h", 0, 0.2106, 0.5], ["Al", "8l", 0, 0.2886, 0.1186], ["Al", "8l", 0, 0.3639, 0.3395]], "relaxed_in": "r²SCAN", "starting_structure": "a calculated one from the Alexandria database"}, "ground_state": {"method": "r²SCAN", "program": "dft", "energy_above_hull_meV_per_atom": 62, "magnetic_order": "none"}, "notes_on_the_results": {"notes": ["At Cu2, a coarser mesh of k-points changes the gradient by 6%.", "By Löwdin's projections, Cu1's d orbitals hold 9.72 electrons, and dxy + dx²−y² − (dxz + dyz)/2 − dz² is +0.01, with z along the axis of Vzz; Cu2's d orbitals hold 9.69 electrons, and dxy + dx²−y² − (dxz + dyz)/2 − dz² is +0.01, with z along the axis of Vzz. These counts move charge from anions to cations, so they compare only between sites with like neighbours, and to about 0.03 electron. A positive imbalance makes Vzz more positive, but uneven p orbitals, which aren't counted, often outweigh it.", "At Y1, Y2, Al1 and Al2, a coarser mesh of k-points may change the gradient by up to a quarter, or by 0.04 × 10²¹ V/m² where it is small.", "Where the asymmetry is near 1, Vzz's sign and axis say little."]}, "run_times": {"this_property": ["r²SCAN single point with electric field gradients, 2 runs (14 atoms): 10 s (375 k-points) and 15 s (768 k-points) on 16 vCPUs (AMD EPYC).", "r²SCAN single point (14 atoms, 375 k-points): 13 s on 16 vCPUs (AMD EPYC).", "Together these used 10 vCPU-minutes."]}}